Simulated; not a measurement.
{"formula": "SrHgTc2O8", "space_group": "P-3m1", "property": "relaxed structure and formation energy", "method": {"name": "r²SCAN+rVV10", "program": "dft"}, "notes": ["The values with spin–orbit coupling rest on a further run, with no atom moved. All the others leave it out.", "The hull is built from a list of measured and predicted phases of these elements, in the same method. Most of those were relaxed by a learned potential and then loosely by DFT, which in a few left the potential's cell as it was.", "In our tests the cohesive energies of 22 transition metals missed by 0.4 eV per atom on average, and a compound carries its elements' errors in proportion.", "The density takes Tc's mass number as 98.", "A label such as O1 counts that element's sites, in the structure's order.", "Our list of phases has no other structure of this formula, so none was compared.", "Technetium has no stable isotope, so this crystal is radioactive.", "The gap in r²SCAN+rVV10 is typically 20 to 30% too narrow, by our tests."], "values": {"formation_energy_eV_per_atom": -1.73, "energy_above_hull_meV_per_atom": 84, "cohesive_energy_eV_per_atom": 4.96, "band_gap_eV": 1.94, "gap_is_direct": true, "least_direct_gap_eV": 1.94, "density_g_per_cm3": 3.93, "volume_Å3_per_atom": 21.58, "magnetic_order": "none", "formation_energy_with_spin_orbit_eV_per_atom": -1.721, "band_gap_with_spin_orbit_eV": 1.94, "least_direct_gap_with_spin_orbit_eV": 1.94, "dimensions_of_bonding": 3, "is_polar": false, "nearest_neighbours_Å": {"Tc–O": 1.69, "Sr–O": 2.48, "Hg–O": 3.1}, "neighbours": {"Sr": "6 O at 2.48 Å [SrO₆ octahedron, angles 86 to 94°]", "Hg": "12 O (6 at 3.10 and 6 at 3.72 Å) and 2 Sr at 3.61 Å", "Tc": "4 O (1 at 1.69 and 3 at 1.72 Å) [TcO₄ tetrahedron]", "O1": "1 Tc at 1.69 Å and 3 Hg at 3.72 Å", "O2": "1 Tc at 1.72 Å, 1 Sr at 2.48 Å and 1 Hg at 3.10 Å"}, "lowest_mixture_of_other_formulas": [{"formula": "SrTc2O8", "space_group": "R-3", "share_of_atoms": 0.917, "formation_energy_eV_per_atom": -1.979, "structure_is_from": "Alexandria"}, {"formula": "Hg", "share_of_atoms": 0.083}], "energy_above_that_mixture_meV_per_atom": 84}, "structure": {"cell": {"a": 6.437, "c": 7.215}, "sites": [["Sr", "1a", 0, 0, 0], ["Hg", "1b", 0, 0, 0.5], ["Tc", "2d", "1/3", "2/3", 0.2623], ["O", "2d", "1/3", "2/3", 0.4967], ["O", "6i", 0.1879, 0.8121, 0.1829]], "relaxed_in": "r²SCAN+rVV10", "before_relaxation": {"source": "a calculated one from the Alexandria database", "space_group": "C2/m", "cell": {"a": 11.197, "b": 6.609, "c": 7.978, "beta": 90.78}, "sites": [["Sr", "2a", 0, 0, 0], ["Hg", "2c", 0, 0, 0.5], ["Tc", "4i", 0.3352, 0, 0.7596], ["O", "4i", 0.1893, 0, 0.8356], ["O", "4i", 0.3302, 0, 0.5444], ["O", "8j", 0.0897, 0.2833, 0.1702]]}}, "notes_on_the_results": {"notes": ["DFT reaches this structure both by itself and after a learned potential has taken the relaxation's first steps. No distortion of lower symmetry was looked for, except any that an order of spins or orbitals brings, so the crystal may be unstable against one.", "The crystal's relaxation began in space group C2/m with 12 atoms in the primitive cell, and ended within 0.03 Å of the higher symmetry of space group P-3m1.", "Through its 6 O, Sr shares faces with 2 Hg, and corners with 6 Tc. Through its 12 O, Hg shares faces with 2 Sr, and edges with 6 Hg and 6 Tc. Through its 4 O, Tc shares edges with 3 Hg, and corners with 3 Sr.", "The crystal's strongest bonds, judged by their lengths, formed layers before its relaxation, and now form a three-dimensional network. A bond that joins them, Hg–O, has shortened from 3.39 to 3.10 Å.", "The formation energy is relative to fcc Sr (ferromagnetic in r²SCAN+rVV10, unlike the real metal; the moments lower that metal by about 8 meV per Sr atom), solid Hg, hcp Tc and O₂ molecules.", "No moments survive from a start with parallel spins.", "The band gap is direct, at A."], "on_the_method": {"known_error": "On compounds with a large volume per atom in our tests, it missed measured formation enthalpies by 0.06 eV per atom and volumes by 1.7% on average. Its competing phases and elements may have used any of our builds. Put on one zero, their energies agreed within 0.13 meV per atom in nine of ten, but about one magnetic run in fifty ended in another state."}}, "run_times": {"relaxation_and_ground_state": ["The learned potential PET-MAD, first guess at the structure, which DFT may not use (12 atoms): 9 s on 4 vCPUs (AMD EPYC).", "r²SCAN+rVV10 single point, 3 runs (12 atoms): from 9 s (3×3×3 k-mesh) to 15 s (36 k-points, spin-polarised) on 4 vCPUs, summing to 38 s.", "r²SCAN+rVV10 relaxation, 4 runs (12 atoms): from 5 s (36 k-points, 2 steps) to 14 s (36 k-points, 14 steps) on 16 vCPUs (Intel Xeon), summing to 34 s.", "r²SCAN+rVV10 relaxation (12 atoms, 18 k-points, 6 steps): 9 s on 4 vCPUs (AMD EPYC).", "r²SCAN+rVV10 single point with band energies (12 atoms, 36 k-points, bands at 79 k-points): 4 s on 16 vCPUs (AMD EPYC).", "r²SCAN+rVV10 single point with band energies (12 atoms, 36 k-points, bands at 17 k-points): 9 s on 4 vCPUs (AMD EPYC).", "r²SCAN+rVV10+SOC single point with band energies (12 atoms, 3×3×3 k-mesh, bands at 10 k-points): 11 s on 16 vCPUs (Intel Xeon).", "Together these used 17 vCPU-minutes."]}}